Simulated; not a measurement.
{"subject": "A step of wet etching: the In–Sb bond of In(OH)₂(H₂O)–SbH₂, attacked in water by H₃PO₄, with 3 further water molecules", "context": "The cluster is a free molecule that stands for one site of InSb, with no lattice to hold it. A metal starts with at most four neighbours here, fewer than it has in many solids, and so may react far more easily than its film. Its levels include its uptake of water, which is taken to be fast, so they aren't like for like with a nonmetal's. It can take up only the case's own few waters, which it shares with any second metal, so it may still have too few. The etchant is met in hot phosphoric acid. Clusters and etchants are crossed systematically, so this needn't be a workable etch, and one step's rate isn't a film's etch rate.", "cluster_smiles": "[OH][In:1]([OH])(<-[OH2])[SbH2:2]", "etchant_smiles": "[OH:3]P(O)(O)=O", "numbered_atoms": "1 is the centre, 2 leaves it, and 3 or an atom like it attacks. Protons on N, O, S and halogens are free to move, so the names are of the starting forms.", "total_charge": 0, "method": {"search": "A learned potential (OrbMol-v2), with a correction for the solvent that we fitted to DFT, searched at random for the complexes, intermediates and saddles, with protons passing directly or by way of the other molecules. It kept only paths on which the named etchant breaks the named bond, though a water may bind the centre too, and which leave the cluster's other bonds whole. So an attack by another of the molecules, on another bond or on a capping group may be faster. Most of that search ran on a quicker network that we taught to copy the potential, which then refined the lowest. A second search tried more of the waters on each metal, and other ways of sharing them and their protons, at the minima and saddles of the likelier paths, and a third did so again at those that then seemed to decide the barrier. DFT converged those that seemed clearly lower, and ωB97M-V chose among them. B3LYP-D4 binds each of a metal's ligands about 10 kJ/mol more weakly than ωB97M-V. That, and its liking for H₃O⁺, were then allowed for in choosing those forms, the paths and the side wells. All structures are closed shells, so no path by way of radicals, or of the solid's own electrons and holes, was searched.", "structures_and_vibrations": "B3LYP-D4 in PySCF, in a C-PCM continuum of water with SMD's radii (but at least 2 Å for metals), then converged the lowest candidates, followed each saddle downhill to both its ends by relaxations in short steps, and gave the vibrations, by differences of its forces. Its basis is def2-SVP on H to F, and def2-TZVP on heavier atoms without the main groups' f functions, with diffuse functions on N, chalcogens and halogens. Every structure, vibration and energy here is from DFT or beyond. ", "energies": "Final energies are single points by PySCF, in the def2-TZVPD basis with density fitting, in SMD's continuum of water at 25 °C, with SMD18's radii for Br and I and at least 2 Å for each metal. Elements past Kr have def2's scalar-relativistic core potentials, and there is no other relativity, no spin–orbit coupling and no counterpoise correction. The second continuum is C-PCM, with 1.2 times the van der Waals radii (1.32 Å for H, and at least 2.4 Å for metals) and no surface tensions. The values in a vacuum are on the same structures. There most ions with two or more negative charges don't bind their last electrons, which only the basis holds in. CCSD(T) is a composite estimate of its basis limit in a vacuum, with ωB97M-V's solvation energy added: Hartree–Fock in quadruple zeta, MP2's correlation extrapolated from triple and quadruple zeta (both by PySCF), and Psi4's DLPNO-CCSD(T) less its local MP2 in triple zeta, with its normal cut-offs, but for a tight one on pairs and looser ones on triples. The bases are jun-cc-pV(n+d)Z for H, B to F and Al to Cl, cc-pwCVnZ for the d block, and aug-cc-pwCVnZ less its highest diffuse shell for the heavier p block, with core potentials from Cu on. The d block's outer cores and the heavier p block's d shells are correlated, and other cores are frozen. On 14 small reactions of ours, the local approximation was 0.014 eV (0.6% of their mean size) from canonical CCSD(T) on average, and at most 0.04 eV (3%), and bound every complex a little too weakly.", "charges_and_bond_orders": "Charges, Wiberg's bond orders (both in intrinsic atomic orbitals) and frontier levels are ωB97M-V's in SMD. Atoms are numbered by their lines in that point's own structure, and angles are in degrees.", "free_energies": "A free energy adds to each method's energy the zero-point and thermal terms of a rigid rotor and harmonic oscillator, with Grimme's free-rotor entropy for soft modes, at 1 mol/L. Each state is the lowest arrangement that was found for it, with no symmetry number or entropy of conformers, so values are for one bond. Changes of conformer and of hydrogen bonds, the moves of protons away from an intermediate's centre or within the reactants' and products' complexes, and a metal's uptake of water are all taken to be fast.", "barriers_and_rates": "The barrier is the largest rise in free energy along the path, from the separate reactants, their complex, or any intermediate that is reached before that rise's top. B3LYP-D4, with estimated thermal terms, judges which minima off the path are so reached. But where such a minimum seemed deep enough to raise the barrier, and its way in lay within about 30 kJ/mol of that top, ωB97M-V at 25 °C settles it for all methods. Every method's barrier is along the path that is lowest by ωB97M-V, which needn't be its own lowest. Rates are Eyring's, with no tunnelling or recrossing. The continuum is that of pure water at 25 °C at every temperature, which is a rough stand-in for a hot or concentrated bath, and its own entropy is counted in the energy. Bringing molecules together costs a gas's entropy here, so a barrier from the separate reactants probably grows too fast with temperature, by roughly 15 kJ/mol in 100 K, and these rates give no reliable activation energy."}, "known_errors": "These calculations missed their check against measurements, in every method. On 31 measured rates of molecules in water, ωB97M-V's barriers are 13 kJ/mol (17%) off on average, which is over a hundredfold in rate. It orders 49 of 53 clearly different pairs of molecules' rates rightly, but its differences are about as far off as the measured ones are large. Against 19 etch rates of Si, Ge and their compounds, each taken as one site's barrier, it's 27 kJ/mol (30%) off, and orders only 16 of 21 clear pairs rightly, so it doesn't predict selectivities. Its 22 activation energies are 30 kJ/mol (51%) too low on average. No molecule tested an oxidation, fluoride's attack on Si, or any bond of Si or Ge but Si–O, and nothing tested HfO₂, ZrO₂, a low-k film or any III–V compound but AlN. For metals, ωB97M-V's barriers are 15 kJ/mol (29%) too low on average for eight exchanges on dissolved Al and Ga. Against nine etch rates of metals' oxides they are 44 (54%) too low, and order only 8 of 14 clear pairs rightly. In our own tests, three new searches in place of the one, with an earlier and less thorough way of following them up, moved 102 barriers by 4 kJ/mol (6%) on average, 13 of them by over 10, and by at most 26. Converging and vibrating the structures again in a triple-zeta basis on every atom moved 21 smaller cases' barriers by 1.2 kJ/mol (1.4%) on average, and by at most 4. The forces leave out the grid's response. Adding it, on a finer grid, moved 34 structures' free energies by 0.3 kJ/mol on average (0.4% of a typical barrier), and by at most 3.", "separate_reactants": {"about": "The zero of every level is the cluster alone at 1 mol/L, and the etchant together with its waters at 1 mol/L, each in the continuum. Its metal has taken up no more water there, so the other levels include any that it then binds.", "cluster": {"centre": "In2", "centre's_charge": 1.25, "centre's_neighbours": [{"atoms": "In2–Sb5", "group": "SbH₂, which leaves", "length_ang": 2.779, "bond_order": 0.98, "charge": 0.1}, {"atoms": "In2–O1", "group": "OH₂", "length_ang": 2.359, "bond_order": 0.22, "charge": -0.73, "hydrogen_bonds_accepted": 0, "angle_from_the_leaving_atom": 110}, {"atoms": "In2–O3", "group": "OH", "length_ang": 2.087, "bond_order": 0.55, "charge": -1.02, "hydrogen_bonds_accepted": 0, "angle_from_the_leaving_atom": 129}, {"atoms": "In2–O4", "group": "OH", "length_ang": 2.087, "bond_order": 0.55, "charge": -1.03, "hydrogen_bonds_accepted": 0, "angle_from_the_leaving_atom": 123}], "highest_filled_eV": -8.595, "lowest_empty_eV": 0.283}, "etchant_with_its_waters": {"molecules": "H₃PO₄ + 3 H₂O", "highest_filled_eV": -11.023, "imaginary_modes_counted_as_real_per_cm": ["14i"]}}, "mechanism": "binding first: the metal takes a new group, beside its waters or in place of one, and the bond breaks afterwards", "lowest_path_found": [{"point": "the reactants' complex", "molecules": "InSbH₁₀O₄²⁺ + HPO₄²⁻ + 2 H₂O", "free_energy_at_25_C_kJ_per_mol": {"ωB97M-V": -44.1, "PBE0-D3(BJ)": -49.2, "r²SCAN-D4": -57.2, "LC-ωPBE-D3(BJ)": -43.7, "ωB97M-V in C-PCM": -37.6}, "energy_without_thermal_terms_by_ωB97M-V_kJ_per_mol": -132.8, "centre": "In2", "centre's_charge": 1.22, "centre's_neighbours": [{"atoms": "In2–Sb5", "group": "SbH₂, which leaves", "length_ang": 2.772, "bond_order": 1.04, "charge": 0.17}, {"atoms": "In2–O1", "group": "OH₂", "length_ang": 2.318, "bond_order": 0.27, "charge": -0.75, "hydrogen_bonds_accepted": 0, "angle_from_the_leaving_atom": 106}, {"atoms": "In2–O3", "group": "OH₂", "length_ang": 2.22, "bond_order": 0.34, "charge": -0.75, "hydrogen_bonds_accepted": 0, "angle_from_the_leaving_atom": 127}, {"atoms": "In2–O4", "group": "OH₂", "length_ang": 2.209, "bond_order": 0.35, "charge": -0.75, "hydrogen_bonds_accepted": 0, "angle_from_the_leaving_atom": 124}, {"atoms": "In2–O11", "group": "OH₂", "length_ang": 2.334, "bond_order": 0.26, "charge": -0.75, "hydrogen_bonds_accepted": 0, "angle_from_the_leaving_atom": 104}]}, {"point": "saddle 1", "what": "Between the two ends of its descents, In2–O8 forms.", "unstable_mode_per_cm": "83i", "that_mode_mostly_changes": ["In2–O8"], "free_energy_at_25_C_kJ_per_mol": {"ωB97M-V": -18.5, "PBE0-D3(BJ)": -21.8, "r²SCAN-D4": -32.2, "LC-ωPBE-D3(BJ)": -17.1, "ωB97M-V in C-PCM": -24.0}, "energy_without_thermal_terms_by_ωB97M-V_kJ_per_mol": -103.6, "centre": "In2", "centre's_charge": 1.23, "centre's_neighbours": [{"atoms": "In2–Sb5", "group": "SbH₂, which leaves", "length_ang": 2.789, "bond_order": 1.0, "charge": 0.12}, {"atoms": "In2–O1", "group": "OH₂", "length_ang": 2.266, "bond_order": 0.3, "charge": -0.76, "hydrogen_bonds_accepted": 0, "angle_from_the_leaving_atom": 104}, {"atoms": "In2–O3", "group": "OH₂", "length_ang": 2.256, "bond_order": 0.31, "charge": -0.73, "hydrogen_bonds_accepted": 0, "angle_from_the_leaving_atom": 111}, {"atoms": "In2–O4", "group": "OH₂", "length_ang": 2.29, "bond_order": 0.29, "charge": -0.74, "hydrogen_bonds_accepted": 0, "angle_from_the_leaving_atom": 104}, {"atoms": "In2–O8", "group": "O(P)", "length_ang": 2.798, "bond_order": 0.13, "charge": -1.02, "hydrogen_bonds_accepted": 2, "angle_from_the_leaving_atom": 170}, {"atoms": "In2–O11", "group": "OH₂", "length_ang": 2.293, "bond_order": 0.27, "charge": -0.75, "hydrogen_bonds_accepted": 0, "angle_from_the_leaving_atom": 111}], "other_imaginary_modes_counted_as_real_per_cm": ["15i"]}, {"point": "intermediate 1", "what": "an intermediate with the bond whole, and a new group other than water on the metal", "molecules": "InSbH₉PO₇ + 3 H₂O", "free_energy_at_25_C_kJ_per_mol": {"ωB97M-V": -66.2, "PBE0-D3(BJ)": -68.2, "r²SCAN-D4": -74.2, "LC-ωPBE-D3(BJ)": -64.8, "ωB97M-V in C-PCM": -74.0}, "energy_without_thermal_terms_by_ωB97M-V_kJ_per_mol": -150.2, "centre": "In2", "centre's_charge": 1.19, "centre's_neighbours": [{"atoms": "In2–Sb5", "group": "SbH₂, which leaves", "length_ang": 2.77, "bond_order": 1.03, "charge": 0.16}, {"atoms": "In2–O1", "group": "OH₂", "length_ang": 2.378, "bond_order": 0.24, "charge": -0.75, "hydrogen_bonds_accepted": 0, "angle_from_the_leaving_atom": 102}, {"atoms": "In2–O3", "group": "OH₂", "length_ang": 2.35, "bond_order": 0.25, "charge": -0.74, "hydrogen_bonds_accepted": 0, "angle_from_the_leaving_atom": 100}, {"atoms": "In2–O4", "group": "OH₂", "length_ang": 2.207, "bond_order": 0.35, "charge": -0.75, "hydrogen_bonds_accepted": 0, "angle_from_the_leaving_atom": 124}, {"atoms": "In2–O10", "group": "O(P)", "length_ang": 2.127, "bond_order": 0.43, "charge": -1.04, "hydrogen_bonds_accepted": 0, "angle_from_the_leaving_atom": 133}]}, {"point": "saddle 2", "what": "Between the two ends of its descents, H25 moves from O12 to Sb5 and H26 moves from O10 to O12.", "unstable_mode_per_cm": "617i", "that_mode_mostly_changes": ["O12–H25", "Sb5–H25"], "free_energy_at_25_C_kJ_per_mol": {"ωB97M-V": 54.9, "PBE0-D3(BJ)": 46.2, "r²SCAN-D4": 39.9, "LC-ωPBE-D3(BJ)": 35.4, "ωB97M-V in C-PCM": 64.9}, "energy_without_thermal_terms_by_ωB97M-V_kJ_per_mol": -15.1, "centre": "In2", "centre's_charge": 1.34, "centre's_neighbours": [{"atoms": "In2–Sb5", "group": "SbH₃, which leaves", "length_ang": 2.769, "bond_order": 0.8, "charge": 0.42}, {"atoms": "In2–O1", "group": "OH₂", "length_ang": 2.319, "bond_order": 0.25, "charge": -0.75, "hydrogen_bonds_accepted": 0, "angle_from_the_leaving_atom": 96}, {"atoms": "In2–O3", "group": "OH", "length_ang": 2.05, "bond_order": 0.61, "charge": -0.98, "hydrogen_bonds_accepted": 0, "angle_from_the_leaving_atom": 138}, {"atoms": "In2–O4", "group": "OH₂", "length_ang": 2.361, "bond_order": 0.23, "charge": -0.75, "hydrogen_bonds_accepted": 0, "angle_from_the_leaving_atom": 93}, {"atoms": "In2–O8", "group": "O(P)", "length_ang": 2.139, "bond_order": 0.4, "charge": -1.04, "hydrogen_bonds_accepted": 0, "angle_from_the_leaving_atom": 110}], "other_changing_bonds": [{"atoms": "Sb5–H25", "length_ang": 1.802, "bond_order": 0.75}, {"atoms": "O12–H25", "length_ang": 1.5, "bond_order": 0.21}]}, {"point": "intermediate 2", "what": "an intermediate with the bond whole, and a new group other than water on the metal", "molecules": "InSbH₁₁PO₈ + 2 H₂O", "free_energy_at_25_C_kJ_per_mol": {"ωB97M-V": 3.2, "PBE0-D3(BJ)": 13.5, "r²SCAN-D4": -0.8, "LC-ωPBE-D3(BJ)": -9.8, "ωB97M-V in C-PCM": 10.6}, "energy_without_thermal_terms_by_ωB97M-V_kJ_per_mol": -66.5, "centre": "In2", "centre's_charge": 1.42, "centre's_neighbours": [{"atoms": "In2–Sb5", "group": "SbH₃, which leaves", "length_ang": 2.961, "bond_order": 0.53, "charge": 0.56}, {"atoms": "In2–O1", "group": "OH₂", "length_ang": 2.268, "bond_order": 0.28, "charge": -0.74, "hydrogen_bonds_accepted": 0, "angle_from_the_leaving_atom": 92}, {"atoms": "In2–O3", "group": "OH", "length_ang": 2.078, "bond_order": 0.56, "charge": -1.0, "hydrogen_bonds_accepted": 0, "angle_from_the_leaving_atom": 97}, {"atoms": "In2–O4", "group": "OH₂", "length_ang": 2.267, "bond_order": 0.28, "charge": -0.74, "hydrogen_bonds_accepted": 0, "angle_from_the_leaving_atom": 175}, {"atoms": "In2–O10", "group": "O(P)", "length_ang": 2.129, "bond_order": 0.42, "charge": -1.04, "hydrogen_bonds_accepted": 0, "angle_from_the_leaving_atom": 86}, {"atoms": "In2–O11", "group": "OH₂", "length_ang": 2.284, "bond_order": 0.27, "charge": -0.74, "hydrogen_bonds_accepted": 0, "angle_from_the_leaving_atom": 91}]}, {"point": "saddle 3", "what": "Between the two ends of its descents, In2–Sb5 breaks.", "unstable_mode_per_cm": "38i", "that_mode_mostly_changes": ["In2–Sb5"], "free_energy_at_25_C_kJ_per_mol": {"ωB97M-V": 12.5, "PBE0-D3(BJ)": 24.2, "r²SCAN-D4": 9.2, "LC-ωPBE-D3(BJ)": 4.5, "ωB97M-V in C-PCM": 16.6}, "energy_without_thermal_terms_by_ωB97M-V_kJ_per_mol": -57.3, "centre": "In2", "centre's_charge": 1.57, "centre's_neighbours": [{"atoms": "In2–Sb5", "group": "SbH₃, which leaves", "length_ang": 3.722, "bond_order": 0.15, "charge": 0.4}, {"atoms": "In2–O1", "group": "OH₂", "length_ang": 2.239, "bond_order": 0.31, "charge": -0.74, "hydrogen_bonds_accepted": 0, "angle_from_the_leaving_atom": 79}, {"atoms": "In2–O3", "group": "OH", "length_ang": 2.036, "bond_order": 0.64, "charge": -0.97, "hydrogen_bonds_accepted": 0, "angle_from_the_leaving_atom": 85}, {"atoms": "In2–O4", "group": "OH₂", "length_ang": 2.216, "bond_order": 0.31, "charge": -0.74, "hydrogen_bonds_accepted": 0, "angle_from_the_leaving_atom": 155}, {"atoms": "In2–O10", "group": "O(P)", "length_ang": 2.084, "bond_order": 0.45, "charge": -1.03, "hydrogen_bonds_accepted": 0, "angle_from_the_leaving_atom": 65}, {"atoms": "In2–O11", "group": "OH₂", "length_ang": 2.243, "bond_order": 0.3, "charge": -0.74, "hydrogen_bonds_accepted": 0, "angle_from_the_leaving_atom": 104}], "other_imaginary_modes_counted_as_real_per_cm": ["22i"]}, {"point": "the products' complex", "molecules": "InH₁₀PO₉ + SbH₃ + H₂O", "free_energy_at_25_C_kJ_per_mol": {"ωB97M-V": -11.4, "PBE0-D3(BJ)": 8.8, "r²SCAN-D4": -12.1, "LC-ωPBE-D3(BJ)": -16.1, "ωB97M-V in C-PCM": -9.0}, "energy_without_thermal_terms_by_ωB97M-V_kJ_per_mol": -78.8, "centre": "In2", "centre's_charge": 1.58, "centre's_neighbours": [{"atoms": "In2–Sb5", "group": "SbH₃, which leaves", "length_ang": 4.756, "bond_order": 0, "charge": 0.36}, {"atoms": "In2–O1", "group": "OH₂", "length_ang": 2.279, "bond_order": 0.28, "charge": -0.74, "hydrogen_bonds_accepted": 0}, {"atoms": "In2–O3", "group": "OH", "length_ang": 2.055, "bond_order": 0.6, "charge": -0.99, "hydrogen_bonds_accepted": 0}, {"atoms": "In2–O4", "group": "OH₂", "length_ang": 2.301, "bond_order": 0.27, "charge": -0.73, "hydrogen_bonds_accepted": 0}, {"atoms": "In2–O10", "group": "O(P)", "length_ang": 2.121, "bond_order": 0.42, "charge": -1.04, "hydrogen_bonds_accepted": 0}, {"atoms": "In2–O11", "group": "OH₂", "length_ang": 2.251, "bond_order": 0.29, "charge": -0.74, "hydrogen_bonds_accepted": 0}, {"atoms": "In2–O13", "group": "OH₂", "length_ang": 2.262, "bond_order": 0.27, "charge": -0.71, "hydrogen_bonds_accepted": 0}]}], "barrier": {"at_25_C_kJ_per_mol": {"ωB97M-V": 121.2, "PBE0-D3(BJ)": 114.4, "r²SCAN-D4": 114.0, "LC-ωPBE-D3(BJ)": 100.2, "ωB97M-V in C-PCM": 138.9}, "range_over_the_methods_kJ_per_mol": 38.7, "that_range_as_percent_of_ωB97M-V's_barrier": 32, "by_ωB97M-V_it_runs": "from intermediate 1 to saddle 2", "its_parts_by_ωB97M-V_kJ_per_mol": {"energy_in_a_vacuum": 163.3, "the_continuum": -28.1, "zero_point_energy": -16.3, "thermal_enthalpy": -1.3, "minus_T_times_entropy": 3.6}, "the_same_rise_by_the_structures'_B3LYP-D4_kJ_per_mol": 124.0}, "rates": [{"celsius": 25, "barrier_by_ωB97M-V_kJ_per_mol": 121.2, "log10_of_the_rate_per_second_with_1_mol_per_L_of_etchant": {"ωB97M-V": -8.4, "PBE0-D3(BJ)": -7.2, "r²SCAN-D4": -7.2, "LC-ωPBE-D3(BJ)": -4.8, "ωB97M-V in C-PCM": -11.5}}, {"celsius": 80, "barrier_by_ωB97M-V_kJ_per_mol": 121.7, "log10_of_the_rate_per_second_with_1_mol_per_L_of_etchant": {"ωB97M-V": -5.1, "PBE0-D3(BJ)": -4.1, "r²SCAN-D4": -4.1, "LC-ωPBE-D3(BJ)": -2.0, "ωB97M-V in C-PCM": -7.8}}, {"celsius": 160, "barrier_by_ωB97M-V_kJ_per_mol": 122.4, "log10_of_the_rate_per_second_with_1_mol_per_L_of_etchant": {"ωB97M-V": -1.8, "PBE0-D3(BJ)": -1.0, "r²SCAN-D4": -0.9, "LC-ωPBE-D3(BJ)": 0.7, "ωB97M-V in C-PCM": -3.9}}], "other_minima": [{"point": "intermediate 3", "what": "an intermediate with the bond whole, and a new group other than water on the metal", "molecules": "InSbH₉PO₇ + 3 H₂O", "free_energy_at_25_C_kJ_per_mol": {"ωB97M-V": -29.5, "PBE0-D3(BJ)": -34.6, "r²SCAN-D4": -37.5, "LC-ωPBE-D3(BJ)": -28.9, "ωB97M-V in C-PCM": -26.1}, "energy_without_thermal_terms_by_ωB97M-V_kJ_per_mol": -108.7, "centre": "In2", "centre's_charge": 1.19, "centre's_neighbours": [{"atoms": "In2–Sb5", "group": "SbH₂, which leaves", "length_ang": 2.769, "bond_order": 1.03, "charge": 0.18}, {"atoms": "In2–O1", "group": "OH₂", "length_ang": 2.344, "bond_order": 0.26, "charge": -0.74, "hydrogen_bonds_accepted": 0, "angle_from_the_leaving_atom": 105}, {"atoms": "In2–O3", "group": "OH₂", "length_ang": 2.226, "bond_order": 0.33, "charge": -0.76, "hydrogen_bonds_accepted": 0, "angle_from_the_leaving_atom": 126}, {"atoms": "In2–O4", "group": "OH", "length_ang": 2.112, "bond_order": 0.47, "charge": -0.88, "hydrogen_bonds_accepted": 2, "angle_from_the_leaving_atom": 137}, {"atoms": "In2–O6", "group": "OH(P)", "length_ang": 2.552, "bond_order": 0.17, "charge": -0.86, "hydrogen_bonds_accepted": 0, "angle_from_the_leaving_atom": 93}], "imaginary_modes_counted_as_real_per_cm": ["23i"]}], "net_reaction": {"about": "That bond's reaction with the neutral reagent, between separate molecules in the continuum with no explicit water, each at 1 mol/L but for water, which is pure. Against eight measured equilibria, ωB97M-V's net reactions are 28 kJ/mol (109%) too favourable for the four in which HF replaces a borate's OH, and 6 (47%) off on average for the rest.", "smiles": "O=P(O)(O)O + [OH][In]([OH])(<-[OH2])[SbH2] >> O=P(O)(O)[O][In]([OH])([OH])<-[OH2] + [SbH3]", "free_energy_at_25_C_kJ_per_mol": {"ωB97M-V": 10.4, "PBE0-D3(BJ)": 19.9, "r²SCAN-D4": 11.3, "LC-ωPBE-D3(BJ)": 3.9, "CCSD(T)": 10.4, "ωB97M-V in C-PCM": 17.6}, "energy_without_thermal_terms_by_ωB97M-V_kJ_per_mol": 0.6}, "other_saddles_or_held_points": {"about": "These are the structures' own B3LYP-D4 energies, with no thermal terms, above the reactants' complex. None is on the paths above.", "list": [{"between": ["the reactants' complex", "intermediate 3"], "is_a_saddle": false, "energy_kJ_per_mol": 36.3, "changing_bonds_ang": ["In–O 3.68"]}, {"between": ["intermediate 3", "intermediate 2"], "is_a_saddle": true, "energy_kJ_per_mol": 146.0, "changing_bonds_ang": ["Sb–H 1.83", "O–H 1.43"]}]}, "starts_in_the_search": 8440, "series": ["In(OH)₂(H₂O) bound to an element of group V, in which what changes is the group that leaves", "M(OH)₂(H₂O)–SbH₂, in which what changes is the element M", "In(OH)₂(H₂O)–SbH₂ with each etchant"], "structures_ang": {"the separate cluster": ["O -1.112 -1.360 -0.042", "In -0.034 0.737 -0.012", "O -0.650 1.147 -1.964", "O -1.577 1.599 1.098", "Sb 2.546 0.442 0.978", "H -0.655 -2.000 -0.615", "H 0.086 0.996 -2.576", "H -1.125 -1.775 0.838", "H -2.349 1.727 0.526", "H 1.992 -0.805 2.027", "H 2.879 -0.708 -0.257"], "the reactants' complex": ["O -0.105 -2.080 -0.881", "In -1.667 -0.393 -0.585", "O -1.211 -0.830 1.544", "O -0.057 0.882 -1.397", "Sb -3.918 -1.147 -2.016", "O 1.704 1.225 0.505", "P 2.137 -0.164 0.977", "O 1.269 -0.705 2.109", "O 2.259 -1.166 -0.175", "O 3.630 0.093 1.571", "O -2.295 1.629 0.397", "O 1.911 -0.406 -2.740", "O -0.241 2.485 1.835", "H 0.815 -1.796 -0.577", "H -1.670 -0.234 2.157", "H 0.598 1.106 -0.658", "H 0.524 0.415 -2.056", "H -4.840 -1.106 -0.564", "H -3.529 -2.802 -1.757", "H 4.044 -0.713 1.921", "H -0.063 3.436 1.792", "H -0.332 -2.869 -0.365", "H -2.524 2.293 -0.273", "H -1.539 2.022 0.930", "H 2.576 0.228 -3.046", "H 2.195 -0.666 -1.823", "H 0.537 2.046 1.390", "H -0.206 -0.780 1.786"], "saddle 1": ["O 0.448 -1.947 -1.682", "In -1.229 -1.063 -0.441", "O -0.820 0.788 -1.665", "O -2.029 0.384 1.144", "Sb -3.514 -2.386 -1.337", "O 2.744 1.531 -0.242", "P 2.472 0.086 0.125", "O 1.094 -0.103 0.789", "O 2.668 -0.917 -1.007", "O 3.596 -0.238 1.264", "O -0.258 -2.176 1.313", "O -0.085 1.953 1.961", "O 0.502 2.843 -0.658", "H 0.496 -2.909 -1.567", "H -0.350 0.573 -2.488", "H -1.369 1.064 1.487", "H -2.784 0.884 0.795", "H -4.325 -0.877 -1.503", "H -4.068 -2.534 0.285", "H 3.581 -1.164 1.554", "H 1.407 2.420 -0.533", "H 1.373 -1.573 -1.424", "H -0.784 -2.120 2.128", "H 0.465 -1.481 1.383", "H -0.008 2.604 1.237", "H 0.483 1.204 1.624", "H 0.625 3.580 -1.275", "H -0.329 1.574 -1.269"], "intermediate 1": ["O -2.179 -1.533 -0.663", "In -1.546 0.590 0.200", "O -0.096 2.304 0.897", "O -0.403 0.598 -1.687", "Sb -3.998 1.833 0.546", "O 2.067 -1.268 0.977", "P 0.650 -1.731 1.217", "O 0.724 -2.568 2.606", "O 0.079 -2.648 0.139", "O -0.319 -0.556 1.505", "O 2.405 1.329 0.717", "O 1.770 2.161 -1.795", "O 0.579 -1.793 -2.360", "H -1.413 -2.110 -0.371", "H 0.852 1.996 0.889", "H 0.379 1.219 -1.727", "H -0.045 -0.295 -1.968", "H -4.704 0.320 0.959", "H -3.600 2.130 2.192", "H -2.959 -1.856 -0.186", "H -0.127 -2.957 2.865", "H -0.127 3.077 0.311", "H 3.114 1.628 1.305", "H 2.373 1.849 -2.486", "H 2.319 0.336 0.844", "H 2.178 1.880 -0.941", "H 1.531 -1.737 -2.530", "H 0.495 -2.197 -1.455"], "saddle 2": ["O 0.570 3.116 0.333", "In 1.661 1.149 -0.233", "O 3.539 1.923 0.043", "O 2.586 -1.022 -0.158", "Sb 0.004 0.519 -2.359", "O 0.401 -1.945 1.044", "P -0.188 -0.713 1.720", "O 0.794 0.479 1.604", "O -0.327 -1.002 3.307", "O -1.595 -0.347 1.286", "O -1.922 2.228 0.549", "O -2.444 -1.252 -1.090", "O -0.822 -3.428 -0.825", "H -0.398 2.864 0.426", "H 3.483 2.891 0.081", "H 1.830 -1.535 0.253", "H 2.712 -1.394 -1.046", "H -0.420 1.927 -3.184", "H 0.895 -0.279 -3.548", "H 0.607 3.773 -0.381", "H -1.197 -4.216 -0.406", "H 0.509 -1.272 3.722", "H -1.824 1.286 0.854", "H -2.457 2.664 1.229", "H -1.428 -0.445 -1.843", "H -2.209 -0.905 -0.183", "H -1.991 -2.135 -1.103", "H -0.369 -2.930 -0.091"], "intermediate 2": ["O -0.134 2.537 -0.511", "In 0.427 0.402 -1.031", "O 1.709 1.020 -2.546", "O 2.165 0.608 0.410", "Sb -2.000 0.084 -2.698", "O -1.177 0.569 2.979", "P -0.505 -0.465 2.112", "O 0.991 -0.656 2.362", "O -1.250 -1.859 2.483", "O -0.778 -0.236 0.604", "O 0.971 -1.799 -1.311", "O 1.917 -2.776 0.964", "O -1.539 2.875 1.696", "H 0.636 3.123 -0.436", "H 1.210 1.076 -3.374", "H 2.958 0.139 0.105", "H 1.856 0.135 1.246", "H -3.373 0.997 -2.318", "H -2.730 -1.440 -2.786", "H -1.452 2.017 2.203", "H -2.482 2.958 1.490", "H -0.669 2.663 0.335", "H 1.655 -1.909 -1.991", "H 1.338 -2.219 -0.474", "H 1.472 -3.584 1.262", "H 1.599 -2.057 1.572", "H -1.932 0.420 -4.356", "H -0.881 -2.624 2.010"], "saddle 3": ["O 0.356 2.431 -0.470", "In 0.945 0.332 -0.978", "O 1.458 0.771 -2.899", "O 2.534 0.488 0.558", "Sb -2.563 0.388 -2.224", "O -1.172 0.400 2.596", "P -0.368 -0.649 1.871", "O 1.087 -0.794 2.302", "O -1.004 -2.108 2.168", "O -0.470 -0.465 0.327", "O 1.622 -1.774 -1.347", "O 2.276 -2.844 0.970", "O -1.742 2.519 1.085", "H -0.473 2.490 0.114", "H 1.148 1.664 -3.113", "H 2.103 0.050 1.363", "H 2.736 1.403 0.813", "H -3.528 1.267 -1.108", "H -3.303 -1.096 -1.780", "H -1.578 1.726 1.672", "H -2.502 2.270 0.535", "H 0.169 2.960 -1.263", "H 2.376 -1.841 -1.956", "H 1.893 -2.246 -0.498", "H 1.814 -3.675 1.161", "H 1.847 -2.165 1.554", "H -3.697 0.643 -3.491", "H -1.966 -2.143 2.037"], "the products' complex": ["O 0.083 2.440 -0.683", "In 1.054 0.404 -1.011", "O 2.418 1.008 -2.425", "O 2.392 0.852 0.806", "Sb -3.655 -0.249 -1.127", "O -1.016 1.825 1.646", "P -0.674 0.350 1.720", "O 0.535 0.009 2.579", "O -1.897 -0.469 2.381", "O -0.498 -0.232 0.287", "O 1.740 -1.734 -0.856", "O 1.694 -2.309 1.729", "O -0.338 -0.142 -2.708", "H 0.717 3.172 -0.619", "H 3.188 1.396 -1.984", "H 3.199 0.310 0.794", "H 1.876 0.562 1.610", "H -3.834 0.832 0.192", "H -3.721 -1.618 -0.096", "H -1.287 -0.120 -2.463", "H -0.253 0.429 -3.490", "H -0.376 2.377 0.213", "H 2.642 -1.875 -1.185", "H 1.743 -2.016 0.112", "H 1.129 -3.065 1.951", "H 1.234 -1.515 2.111", "H -5.350 -0.297 -1.406", "H -2.745 -0.326 1.925"], "intermediate 3": ["O 1.443 2.479 0.022", "In 0.503 0.530 -0.880", "O -1.374 1.219 0.099", "O 1.207 -0.519 0.812", "Sb 1.070 0.621 -3.588", "O -1.053 -1.480 -1.113", "P -1.672 -2.173 0.223", "O -0.365 -2.570 1.052", "O -2.419 -3.421 -0.108", "O -2.410 -1.044 0.902", "O 0.646 0.494 3.225", "O 0.271 -3.074 -2.748", "O -0.285 2.722 2.078", "H 0.897 2.768 0.798", "H -1.158 1.813 0.861", "H 0.871 0.089 2.340", "H 0.318 -1.815 1.036", "H -0.492 1.281 -3.872", "H 1.737 2.195 -3.404", "H -1.848 0.411 0.477", "H 2.143 -0.748 0.713", "H 1.421 3.214 -0.613", "H 0.894 -2.516 -3.243", "H -0.047 -0.075 3.594", "H -0.560 -2.112 -1.720", "H 0.833 -3.698 -2.261", "H -0.591 3.437 2.656", "H 0.018 1.972 2.661"]}, "run_times": ["search by a learned potential (OrbMol-v2) plus a model of solvation (28 atoms): 746 s on 32 vCPUs (Intel Xeon).", "convergence of saddles, with the descents to their ends, by B3LYP-D4 in C-PCM water, in PySCF, 5 runs (28 atoms): 779 to 1,354 s each on 16 vCPUs (AMD EPYC).", "relaxation of the lowest candidates by B3LYP-D4 in C-PCM water, in PySCF, 8 runs (28 atoms): 394 to 1,258 s each on 16 vCPUs (AMD EPYC, Intel Xeon).", "search by a learned potential (OrbMol-v2) plus a model of solvation, 7 runs (11 to 28 atoms): 65 to 1,969 s each on 16 vCPUs (AMD EPYC, Intel Xeon).", "vibrations by B3LYP-D4 in C-PCM water, in PySCF, 9 runs (28 atoms): 692 to 1,244 s each on 32 vCPUs (AMD EPYC, Intel Xeon).", "def2-TZVPD single points in PySCF, in four functionals in SMD water, and in ωB97M-V also in C-PCM and a vacuum, 12 runs (28 atoms): 717 to 1,205 s each on 8 vCPUs (AMD EPYC, Intel Xeon).", "relaxation of the lowest candidates by B3LYP-D4 in C-PCM water, in PySCF, 5 runs (4 to 17 atoms): 12 to 276 s each on 4 vCPUs (AMD EPYC, Intel Xeon).", "vibrations by B3LYP-D4 in C-PCM water, in PySCF, 3 runs (4 to 11 atoms): 13 to 253 s each on 4 vCPUs (AMD EPYC).", "vibrations by B3LYP-D4 in C-PCM water, in PySCF, 3 runs (15 to 17 atoms): 212 to 230 s each on 16 vCPUs (AMD EPYC).", "def2-TZVPD single points in PySCF, in four functionals in SMD water, and in ωB97M-V also in C-PCM and a vacuum, 6 runs (4 to 17 atoms): 24 to 358 s each on 4 vCPUs (AMD EPYC, Intel Xeon).", "search by a learned potential (OrbMol-v2) plus a model of solvation, 2 runs (4 to 8 atoms): 12 to 161 s each on 4 vCPUs (AMD EPYC).", "relaxation of the lowest candidates by B3LYP-D4 in C-PCM water, in PySCF (15 atoms): 216 s on 8 vCPUs (AMD EPYC)."]}